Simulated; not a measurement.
{"material": "amorphous Ge₂₃Se₇₇", "family": "infrared chalcogenide glasses", "design": {"base": "Se", "second": "Ge", "second_percent": 23, "third": null, "third_percent": 0, "fourth": null, "fourth_percent": 0}, "nominal_atomic_percent": {"Ge": 23.0, "Se": 77.0}, "method": "One cell of this glass, which learned potentials quenched from the melt and DFT then relaxed. One cell's values scatter about the glass's. The melts were cooled under a load, which was chosen to bring six trial glasses near their measured densities. So fast a quench leaves more disorder than a real glass has, and the composition may really crystallise or unmix. VASP then calculated the cells in r²SCAN+rVV10 at one k-point, without spin. A cell counts as relaxed if no force is over 0.15 eV/Å. A learned potential proposes how the ions follow a strain or a field, and directions in which it slides are pinned. That can leave one cell's modulus a fifth too high. The moduli are Voigt's averages, an upper bound. Neighbours are counted within 0.4 Å of the sum of their covalent radii but not across four-membered rings, and their means are over the atoms. The mean bond length averages each kind of bond's median. The formation energy is from the elements' crystals and molecules, whose runs had their own cutoff and k-meshes, with no correction. The electrons' responses are plain r²SCAN's. The spectrum is of independent electrons on a finer mesh, with the empty bands raised by HSE06's shift. Tauc's line is fitted where α is 100,000 to 400,000 per cm. The index is at 1550 nm, from that spectrum alone. The index leaves out the defects' absorption, below the Tauc gap or under 0.25 eV in r²SCAN. A nearly gapless cell's index can be a fifth from the others'.", "check_against_measurements": {"summary": "Against measurements on chalcogenide films and glasses, this method's mean error, and its root-mean-square error in a change, were: density 3% low and 4% (32 cases, and 1 with no value); Young's modulus 14% low and 20% (32 cases); index 7% high and 11% (18 cases); dielectric constant κ 4% high and 24% (8 cases, and 2 with no value); Tauc gap 22% low and 29% (27 cases). Over amorphous materials of all sorts, they were 1% high and 2% for 50 bond lengths, and 1% high and 13% for 53 coordination numbers. Between like materials the Tauc gap did no better than predicting no change. There were too few cases to judge dielectric constant κ. No formation energy or thermal conductivity was compared.", "properties": {"density": {"bar": "met", "least_change_taken_as_resolved": "10%"}, "Young's modulus": {"bar": "missed, with an error in a change of 20%, against a bar of 13% and 44% for predicting no change", "least_change_taken_as_resolved": "22%"}, "refractive index": {"bar": "missed, with an error in a change of 11%, against a bar of 3.5% and 22% for predicting no change", "least_change_taken_as_resolved": "13%"}, "mean bond length": {"bar": "missed, with an error in a change of 2.7% among films, against a bar of 2% and 22% for predicting no change", "least_change_taken_as_resolved": "4%"}, "mean coordination number": {"bar": "missed, with an error in a change of 13% (15% among films), against a bar of 10% and 69% for predicting no change", "least_change_taken_as_resolved": "17%"}}, "failed": {"Tauc gap, between like materials": "an error in a change of 29%, against a bar of 9% and 24% for predicting no change"}}, "atoms_in_the_cell": {"Ge": 23, "Se": 77}, "density_g_per_cm3": 4.225, "youngs_modulus_gpa": 13.476, "mean_coordination": 2.46, "mean_bond_length_angstrom": 2.375, "formation_energy_ev_per_atom": -0.12, "static_dielectric_constant": 8.186, "refractive_index": 2.506, "tauc_gap_ev": 1.663, "bulk_modulus_gpa": 10.662, "shear_modulus_gpa": 5.226, "electronic_dielectric_constant": 6.152, "hse06_gap_between_levels_at_gamma_ev": 1.676, "failures": [], "structure_from_the_learned_potential": {"cubic_cell_side_angstrom": 14.604, "positions_angstrom": {"Ge": [[0.4, 3.021, 13.38], [4.546, 11.312, 9.74], [0.651, 1.999, 4.207], [11.601, 11.324, 13.872], [1.682, 6.353, 13.812], [3.352, 2.603, 9.366], [5.683, 6.377, 3.161], [10.458, 3.787, 6.13], [6.396, 3.09, 10.868], [6.96, 8.646, 4.838], [10.559, 9.24, 1.227], [2.61, 11.666, 6.858], [8.166, 1.245, 5.252], [11.438, 14.116, 11.883], [6.307, 13.862, 0.166], [9.736, 10.579, 6.238], [0.339, 1.107, 10.923], [5.298, 14.524, 3.285], [1.454, 10.821, 10.073], [9.73, 5.993, 0.77], [2.749, 5.007, 5.374], [0.387, 7.673, 11.311], [8.072, 0.906, 12.928]], "Se": [[10.514, 5.591, 13.137], [3.754, 14.436, 5.085], [1.162, 0.772, 13.135], [13.146, 11.814, 4.721], [1.938, 0.688, 9.228], [11.784, 6.167, 2.029], [6.76, 10.844, 10.344], [7.425, 3.169, 12.993], [6.736, 1.184, 9.451], [8.55, 8.051, 0.812], [11.977, 10.091, 6.436], [8.642, 9.116, 7.789], [3.906, 4.823, 3.323], [4.485, 0.452, 1.125], [9.729, 0.999, 11.204], [4.158, 3.024, 11.541], [9.76, 12.922, 6.759], [0.991, 6.621, 5.359], [0.222, 3.948, 2.896], [7.585, 13.77, 6.302], [13.093, 3.419, 0.219], [6.427, 9.341, 7.05], [6.604, 10.755, 12.681], [10.286, 11.577, 1.243], [13.649, 0.942, 5.572], [2.182, 2.753, 5.878], [2.422, 4.746, 8.74], [6.355, 6.799, 10.241], [0.997, 0.281, 2.574], [6.725, 12.609, 3.259], [11.445, 2.455, 7.826], [7.479, 7.236, 12.333], [2.994, 9.283, 6.846], [10.906, 6.13, 6.19], [3.043, 11.908, 11.459], [11.987, 9.005, 13.926], [2.272, 4.12, 14.344], [10.734, 6.544, 8.503], [5.758, 8.6, 13.084], [4.082, 5.532, 7.268], [10.532, 11.929, 11.84], [11.392, 8.168, 3.201], [8.205, 4.348, 1.616], [11.235, 3.379, 13.38], [13.718, 2.576, 7.356], [14.555, 3.455, 11.084], [12.617, 5.556, 9.426], [8.209, 3.212, 6.607], [8.493, 0.181, 0.529], [4.514, 12.682, 7.85], [8.676, 10.134, 4.129], [13.556, 13.824, 3.001], [10.292, 0.875, 4.25], [14.014, 6.466, 13.101], [3.21, 9.193, 9.168], [5.144, 1.97, 7.898], [0.616, 11.897, 8.161], [1.551, 9.64, 0.816], [14.144, 9.48, 2.003], [2.367, 7.464, 1.197], [13.143, 14.298, 10.2], [2.421, 12.508, 4.669], [12.213, 14.525, 14.09], [6.346, 1.947, 3.934], [10.822, 3.121, 3.844], [6.094, 11.715, 1.137], [7.31, 4.843, 9.501], [13.863, 5.232, 4.582], [13.58, 12.626, 13.958], [2.668, 7.245, 11.828], [5.107, 8.688, 3.34], [14.393, 10.0, 11.49], [7.478, 6.33, 4.706], [14.41, 7.048, 9.086], [6.281, 5.527, 0.983], [0.145, 10.208, 4.188], [6.207, 14.094, 12.424]]}}, "structure_relaxed_by_dft": {"cubic_cell_side_angstrom": 14.496, "positions_angstrom": {"Ge": [[0.333, 2.934, 13.212], [4.521, 11.27, 9.637], [0.606, 1.945, 4.229], [11.558, 11.255, 13.876], [1.586, 6.283, 13.677], [3.314, 2.551, 9.329], [5.635, 6.372, 3.174], [10.42, 3.783, 6.129], [6.445, 3.079, 10.64], [6.924, 8.629, 4.858], [10.493, 9.229, 1.385], [2.627, 11.517, 6.693], [8.145, 1.237, 5.173], [11.35, 13.885, 11.694], [6.199, 13.778, 0.086], [9.718, 10.476, 6.344], [0.338, 0.923, 10.793], [5.259, 14.446, 3.223], [1.385, 10.806, 9.939], [9.658, 6.046, 0.75], [2.688, 5.038, 5.43], [0.399, 7.7, 11.155], [8.026, 0.843, 12.701]], "Se": [[10.37, 5.624, 12.98], [3.674, 14.318, 4.981], [1.16, 0.696, 13.03], [13.182, 11.857, 4.777], [2.003, 0.562, 9.156], [11.796, 6.225, 1.86], [6.731, 10.782, 10.237], [7.561, 3.153, 12.732], [6.68, 1.128, 9.257], [8.479, 8.103, 0.816], [11.917, 9.981, 6.633], [8.586, 8.967, 7.823], [3.882, 4.802, 3.396], [4.399, 0.486, 1.087], [9.644, 0.833, 10.927], [4.235, 3.037, 11.447], [9.64, 12.819, 6.881], [0.91, 6.637, 5.261], [0.115, 3.857, 2.894], [7.518, 13.655, 6.197], [12.933, 3.42, 0.145], [6.365, 9.202, 7.098], [6.601, 10.742, 12.588], [10.217, 11.58, 1.328], [13.637, 0.848, 5.744], [2.153, 2.766, 5.877], [2.263, 4.659, 8.784], [6.117, 6.721, 10.183], [0.955, 0.239, 2.573], [6.695, 12.531, 3.152], [11.386, 2.497, 7.879], [7.329, 7.162, 12.237], [2.971, 9.139, 6.77], [10.789, 6.157, 6.185], [3.009, 11.812, 11.371], [12.024, 8.947, 14.052], [2.209, 4.043, 14.155], [10.772, 6.506, 8.506], [5.708, 8.615, 13.027], [3.924, 5.59, 7.401], [10.434, 11.707, 11.827], [11.274, 8.023, 3.293], [8.181, 4.37, 1.627], [11.015, 3.393, 13.245], [13.675, 2.552, 7.42], [14.278, 3.235, 10.913], [12.773, 5.569, 9.205], [8.162, 3.202, 6.532], [8.415, 0.147, 0.432], [4.494, 12.585, 7.692], [8.664, 10.121, 4.209], [13.474, 13.481, 2.961], [10.27, 0.874, 4.173], [13.851, 6.356, 12.813], [3.14, 9.15, 9.1], [5.057, 1.977, 7.769], [0.612, 11.832, 7.969], [1.635, 9.546, 0.923], [14.102, 9.505, 2.078], [2.253, 7.288, 1.229], [13.111, 13.915, 10.064], [2.42, 12.328, 4.5], [12.108, 14.485, 13.861], [6.316, 1.968, 3.869], [10.865, 3.121, 3.859], [5.958, 11.626, 1.061], [7.258, 4.926, 9.321], [13.709, 5.134, 4.638], [13.508, 12.605, 13.877], [2.656, 7.335, 11.823], [5.046, 8.694, 3.385], [14.193, 10.003, 11.352], [7.453, 6.314, 4.692], [14.468, 7.18, 8.87], [6.222, 5.477, 1.001], [0.149, 10.033, 4.343], [6.049, 14.067, 12.237]]}}, "run_times": ["melt and quench on a learned NEP in LAMMPS, and an anneal on PET-MAD-S 1.6, 6 runs (100 atoms): 791 to 1,201 s each on 4 vCPUs (AMD EPYC).", "r²SCAN+rVV10 relaxation in VASP, 6 runs (100 atoms): 435 to 1,938 s each on 16 vCPUs (AMD EPYC, Intel Xeon).", "r²SCAN response to a field in VASP, 4 runs (100 atoms): 1,221 to 2,270 s each on 16 vCPUs (AMD EPYC, Intel Xeon).", "r²SCAN+rVV10 force constants in VASP, 4 runs (100 atoms): 515 to 1,366 s each on 16 vCPUs (AMD EPYC, Intel Xeon).", "r²SCAN+rVV10 elastic constants in VASP, 6 runs (100 atoms): 712 to 1,521 s each on 16 vCPUs (AMD EPYC).", "HSE06 levels in VASP, 4 runs (100 atoms): 158 to 204 s each on 16 vCPUs (AMD EPYC, Intel Xeon).", "r²SCAN optical spectrum in VASP, 4 runs (100 atoms): 534 to 703 s each on 16 vCPUs (AMD EPYC)."]}